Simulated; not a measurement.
{"property": "adsorption energy", "adsorbate": "InMe3", "adsorbate_name": "trimethylindium", "adsorbate_formula": "C3H9In", "surface": "a free monolayer of MoSe₂", "series": ["Adsorption of the compounds MMe3 on a free monolayer of MoSe₂, changing the central atom M", "Adsorption of InMe3 on layered materials, changing the material"], "definition": "The energy of the slab with one adsorbate, less those of the relaxed clean slab and the free adsorbate, so that a negative one means binding. It has no zero-point, thermal or spin–orbit term.", "method": "Plane-wave PAW DFT, with a dipole correction and Gaussian smearing of 0.01 eV, extrapolated to none. r²SCAN+rVV10 relaxed the slabs at a cutoff of 570 eV with a shifted 2×2 mesh. rev-vdW-DF2, RPBE-D3, HSE06-D3 and ωB97M-V are self-consistent single points on those structures, at 510 eV (570 for ωB97M-V). D3 is the dftd3 library's, with zero damping for RPBE and Becke–Johnson damping for HSE06. The free adsorbate is in a box, at Γ, relaxed from a conformer that the learned potential OrbMol chose. The DFT code's cutoffs are the middle of a smooth edge, and its single points have its search for lower electronic states. The slab's runs have no spin, and that with the adsorbate was tested for a magnetic state.", "slab": "The sheet has the bulk crystal's lattice, and one atom is held so that it can't drift. Its cell has 32 Se and 16 Mo, and one adsorbate on one side, which is 0.66 per nm².", "search": "The learned potential PET-MAD with D3 and another learned potential proposed poses from 240 starts and 48 further moves. DFT took a few steps in 10 trials, and went on to relax 3. The search was for the whole molecule, and didn't look for its reactions, whose products may lie much lower. Starts were put in contact, so a barrier may lie between the gas and a structure here.", "known_errors": "Against 9 measured energies of hydrocarbons, N₂ and CO on graphite or graphene, r²SCAN+rVV10 passed our check. It missed them by 0.01 eV on average (3% of their mean), and changes between like cases by 0.02 eV (7%). The other methods' errors in the energies were 6% in rev-vdW-DF2 and 6% in RPBE-D3. None of those adsorbates had In, so this case counts as unchecked. In 76 adsorptions of molecules on silicon and, less often, its oxide and nitride, mostly weak ones, the mean differences from our values corrected to CCSD(T) were 8% (0.05 eV) for r²SCAN+rVV10, 10% for rev-vdW-DF2, 12% for ωB97M-V, 15% for RPBE-D3 and 17% for HSE06-D3. In 70 random cases, two searches that were at least as thorough as this one differed by over 0.05 eV in five (by up to 1.2 eV, or about 50%), and in a sixth only one of them found a minimum with the molecule whole. So a lower structure is missed in a few per cent or more. In 25 cases, 1.3 to 2 times the area moved the energy by 0.02 eV on average (1%), and 0.19 at most. In 27 cases on nine crystalline faces, a slab half as thick again moved it by 0.01 eV on average (1%) and 0.08 at most, but on rutile TiO₂(110) the thickness moved it by up to 0.3 eV (12%).", "adsorption_energy_eV": {"r²SCAN+rVV10": -0.57, "rev-vdW-DF2": -0.51, "RPBE-D3": -0.63, "HSE06-D3": -0.85, "ωB97M-V": -0.64}, "agreement": "The 5 functionals agree on the sign. They span 0.34 eV, or 60% of r²SCAN+rVV10's value.", "log10_of_the_desorption_rate_per_s": {"about": "Only an estimate, which takes the binding energy for the barrier. Its prefactor of 1e16 per second is assumed, and could be off by two or three powers of ten. Each 0.1 eV of error in the energy is about another, and r²SCAN+rVV10 mostly binds too strongly, so the true rate is probably higher, and may lie outside the range. A reaction may come first.", "150 °C": {"r²SCAN+rVV10": 9, "range_over_the_functionals": [6, 10]}, "300 °C": {"r²SCAN+rVV10": 11, "range_over_the_functionals": [9, 12]}}, "in_r²SCAN+rVV10": {"geometry": {"about": "A bond here is a distance within 0.4 Å of the sum of two covalent radii, or 0.3 Å with H, and a partial one within about 0.7 Å.", "binding": "Its In is near enough to the surface's Se for a long or partial bond.", "bonds_to_the_surface": {"adsorbate In (which had bonds to 3 C) to surface Se (which had bonds to 3 Mo)": {"ang": [3.14], "bond_index_ICOBI": [0.23]}}, "height_of_its_lowest_In_over_the_outermost_Se_ang": 3.14, "angles_free_and_adsorbed_deg": {"at its bonded In": [[119.3, 120.0, 120.7], [119.0, 119.0, 119.1]]}, "largest_move_in_the_slab_but_for_H_ang": {"Se": 0.02}, "shortest_distance_to_its_periodic_images_ang": 8.21}, "parts_of_the_energy_eV": {"straining_the_slab": 0.0, "straining_the_adsorbate": 0.04, "joining_the_two_in_those_shapes": -0.61}, "rVV10's_term_within_the_whole_eV": -0.36, "bader_charges_e": {"net_on_the_adsorbate's_atoms": -0.04, "at_its_closest_bonds_before_and_after": {"adsorbate In (which had bonds to 3 C)": [1.23, 1.22], "surface Se (which had bonds to 3 Mo)": [-0.54, -0.6]}}, "dipole_of_the_free_adsorbate_debye": 0.01, "shift_of_the_vacuum_level_on_adsorption_eV": 0.14, "structure": {"about": "In Å, from the slab's nearest atom, with z along the outward normal.", "cell_ang": [[13.222, 0.0, 0.0], [-6.611, 11.45, 0.0], [0.0, 0.0, 24.0]], "adsorbate": ["In 3.31 0.00 3.14", "C 2.78 -2.10 3.35", "H 1.72 -2.28 3.15", "H 2.98 -2.39 4.38", "H 3.38 -2.74 2.70", "C 5.40 0.58 3.35", "H 6.08 -0.24 3.14", "H 5.65 1.42 2.70", "H 5.54 0.90 4.38", "C 1.76 1.51 3.35", "H 0.90 1.31 2.70", "H 1.40 1.47 4.38", "H 2.13 2.51 3.15"], "nearest_atoms_of_the_slab": ["Se 0.00 0.00 0.00", "Se 4.97 -2.86 0.00", "Se 3.31 0.00 0.00", "Se 4.96 2.87 0.00", "Se 6.62 0.00 0.00", "Se 1.65 -2.86 0.00", "Se 1.66 2.88 0.00", "Se 3.31 -5.72 0.00", "Se 8.27 2.87 0.00", "Se -1.65 2.87 0.00"]}}, "orbital_levels_from_the_vacuum_eV": {"about": "A thin slab's edges differ from a thick crystal's, and may be those of either face. An empty level within 1.2 eV of the vacuum is left out.", "r²SCAN+rVV10": {"clean_slab_over_the_whole_zone": {"highest_filled": -5.58, "lowest_empty": -4.02}, "free_adsorbate": {"highest_filled": -6.04, "lowest_empty": -1.29}, "with_the_adsorbate_on_the_mesh": {"highest_filled": -5.76, "lowest_empty": -4.12, "shares_of_those_on_the_adsorbate": [0.02, 0.0]}}, "HSE06": {"clean_slab_over_the_whole_zone": {"highest_filled": -5.73, "lowest_empty": -3.82}, "free_adsorbate": {"highest_filled": -6.61, "lowest_empty": -1.21}, "with_the_adsorbate_on_the_mesh": {"highest_filled": -5.94, "lowest_empty": -3.93, "shares_of_those_on_the_adsorbate": [0.0, 0.0]}}}, "runs_below": "They are those on the slab with its adsorbate, and any that ran out of memory. The references' had like inputs, and are left out with their warnings. The first steps were stopped after six on purpose, which the DFT code can call a failure.", "run_times": ["relaxations with a learned potential, and not DFT (61 atoms): 20 s on one shared H100.", "search for poses with the learned potential PET-MAD-S 1.6.0 and D3 (61 atoms): 701 s on 16 vCPUs (AMD EPYC).", "r²SCAN+rVV10 first steps from several poses in the DFT code, 3 runs (61 atoms): 577 to 1,621 s each on 8 vCPUs (AMD EPYC, Intel Xeon).", "r²SCAN+rVV10 relaxation, 3 runs (61 atoms): 66 to 94 s each on 8 vCPUs (AMD EPYC).", "r²SCAN+rVV10 single point, 2 runs (61 atoms): 619 to 735 s each on 16 vCPUs (Intel Xeon).", "rev-vdW-DF2 and RPBE single points (61 atoms): 107 s on 8 vCPUs (AMD EPYC).", "run in the DFT code that needed more memory, 2 runs: 750 to 2,227 s each on 8 vCPUs (Intel Xeon).", "HSE06 single point (61 atoms): 1,112 s on 16 vCPUs (Intel Xeon).", "ωB97M-V single point (61 atoms): 2,838 s on 16 vCPUs (AMD EPYC)."]}